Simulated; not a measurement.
{"molecule": "La(tBu)Cl2", "what": "How (tert-butyl)dichlorolanthanum ionises, takes up an electron and breaks into ions, in the gas", "formula": "C4H9Cl2La", "ligands": {"tBu": "tert-butyl"}, "about": "Each species is calculated as one molecule in vacuum, in its lowest form found. Molecules are chosen to fill series, and some have never been made.", "note": "La(tBu)Cl2 has 2 further La–C contacts at a bonding distance (2.92, 2.93 Å) and 2 further La–H contacts at a bonding distance (2.64 Å).", "series": ["The ions of M(tBu)Cl2, in the gas", "The ions of LaCl2X, in the gas", "Ions by the loss of tBu from M(tBu)Cl2, in the gas", "Ions by the loss of X from LaCl2X, in the gas", "Ions by the loss of Cl from M(tBu)Cl2, in the gas", "Ions by the loss of Cl from LaCl2X, in the gas"], "method": {"program": "PySCF 2.15.1, with density fitting. Our own code converges most of its orbitals, by direct minimisation, moves the atoms, and does some of its sums in a faster order.", "structures": "Relaxed in ωB97X-D3(BJ) and def2-TZVP (def2-SVP on C and H past 12 atoms), with core potentials beyond Kr, and with diffuse s and p functions for an anion. Differences of its forces gave the harmonic vibrations. Hirshfeld's charges and spins rest on spherical, spin-restricted Hartree–Fock atoms in their ground configurations, with fractional fillings.", "search": "A neutral's shapes, conformers and spins were searched with the learned potential OrbMol-v2, and then with DFT. Each ion was relaxed in its likely spins, first in def2-SVP, from the neutral's structure, from forms that the potential proposed and, with up to 8 atoms, from stretched and bent ones. It's the lowest form that any start reached, even if its bonds changed. Other isomers weren't searched for, and may lie lower.", "energies": "Differences of single points on those structures, with all electrons and scalar relativity (X2C), in x2c-TZVPPall with diffuse s, p and d functions (on H, x2c-TZVPall with a diffuse s). Each electronic state is the lowest found in ωB97X-D3(BJ), and the other methods start from it. Open shells are unrestricted, and so is a singlet where that was found to lower it. The main method is ωB97M-V, whose VV10 term is added after convergence, and B2GP-PLYP is a double hybrid. Each species has the spin that is lowest in ωB97M-V, unless all three other functionals put another lower. PBE0, and r²SCAN more so, tend to spread a hole or an extra electron too widely, which makes such ions too stable. An anion counts only if it holds its electron, in ωB97M-V and at its own structure, since the energy of one that doesn't depends on the basis.", "CCSD(T)": "On BHandHLYP's determinant of the same state, in x2c-QZVPPall with diffuse s to f functions (on H, x2c-TZVPPall with diffuse s and p). The empty orbitals are cut to the natural ones with fillings over about 10⁻⁴, and MP2 adds the rest. The valence is correlated, with the outer core of groups 1 to 12 and the filled d shell of groups 13 and 14. It isn't extrapolated to a complete basis.", "shared_terms": "Every method's value includes the same spin–orbit shift, from two-component X2C with Boettger's screening, in a split-valence basis, with 30% exact and 70% non-collinear Slater exchange, whose spin part is scaled where a transition metal's spin would otherwise change. In tests that scaling itself lowered a state by up to 0.14 eV (2% of an ionisation energy), and which states had it isn't recorded. The shift can also miss much of a degenerate level's lowering, which matters most in small radicals of heavy metals. Adiabatic values and thresholds are for 0 K, with the same unscaled zero-point energies. Vertical ones have none. An affinity is positive where the anion lies below the neutral.", "neutrals_whose_search_was_refined_in_PBE0-D3(BJ)_in_dft": ["La(tBu)Cl2", "LaCl2", "tBu"]}, "checks_against_measurements": ["On 24 measured vertical ionisation energies of transition metals' compounds (d⁰ and d¹⁰ halides and oxides, metallocenes and two carbonyls), ωB97M-V is off by a mean of 0.22 eV (2.3%), which passes the limit of 5% that was set beforehand, as do its trends. It had no case like this one, so this counts as unchecked.", "On 23 measured adiabatic ionisation energies of transition metals' compounds (small oxides, carbonyls, Cp compounds and three monofluorides), ωB97M-V is off by a mean of 0.22 eV (2.9%), which passes the limit of 5% that was set beforehand, as do its trends. It had no case like this one, so this counts as unchecked.", "On 36 measured adiabatic electron affinities of transition metals' compounds (mostly oxides and carbonyls, with only two halides), ωB97M-V is off by a mean of 0.20 eV (9.8%), which passes the limit of 12% that was set beforehand, as do its trends. It had no case like this one, so this counts as unchecked.", "On 14 measured vertical detachment energies (two thirds of them of metal halides' closed-shell anions), ωB97M-V is off by a mean of 0.13 eV (2.7%), but that is too few to judge. It gave no value for 1 more. Its mean signed error is -2.0%, and its largest is 0.22 eV. Its differences between related molecules are 17% off, and 5 of the 5 that are clearly not zero have the right sign. The other methods' mean errors are PBE0-D3(BJ) 11.1% on 14, r²SCAN-D4 15.0% on 14, B2GP-PLYP-D3(BJ) 5.4% on 14, CCSD(T) 1.2% on 14.", "On 16 measured thresholds of dissociative ionisation (of halomethanes, three hydrides and three carbonyls), ωB97M-V is off by a mean of 0.25 eV (2.1%), which passes the limit of 3% that was set beforehand, as do its trends. It had no case like this one, so this counts as unchecked.", "Vertical affinities and the other thresholds have no check of their own."], "check_of_the_search": "120 of these molecules, of up to 25 atoms, were drawn at random and calculated again from other starts, with twice the search. Of 63 main-group ones, 59 kept their ionisation energies and adiabatic affinity within 0.05 eV (about 0.5% of an ionisation energy), and in 1 a value changed by over 0.2 eV or only one search found the ion. Of 57 with a transition metal, 54 kept their ionisation energies and adiabatic affinity within 0.05 eV (about 0.5% of an ionisation energy), and in none a value changed by over 0.2 eV or only one search found the ion.", "check_in_a_second_code": "Psi4 1.11 repeated ωB97M-V's single points for 56 small molecules drawn at random, from its own first guess and with no search for the electronic state. Of 99 adiabatic ionisation energies and affinities, 88 agree within 0.02 eV (about 0.2% of an ionisation energy, or 1% of an affinity), and 9 differ by over 0.1 eV. In 8 of those Psi4's total energies are the higher, as they would be if it stopped in a higher state. The median difference is 0.3 meV. ", "doubts": ["Some of these results are doubtful; see the notes after them."], "ionisation": {"vertical_ionisation_energy": {"eV": {"ωB97M-V": 7.77, "PBE0-D3(BJ)": 7.65, "r²SCAN-D4": 7.52, "B2GP-PLYP-D3(BJ)": 7.74, "CCSD(T)": 7.83}, "agreement": "They agree on its sign, and span 0.31 eV (4% of ωB97M-V's).", "of_which_eV": {"spin–orbit": 0.0}}, "adiabatic_ionisation_energy": {"eV": {"ωB97M-V": 6.94, "PBE0-D3(BJ)": 6.82, "r²SCAN-D4": 6.7, "B2GP-PLYP-D3(BJ)": 6.94, "CCSD(T)": 7.05}, "agreement": "They agree on its sign, and span 0.35 eV (5% of ωB97M-V's).", "of_which_eV": {"zero-point": -0.01, "spin–orbit": 0.0}}, "the_ion's_relaxation_from_the_neutral's_structure_in_ωB97M-V_eV": -0.81, "the_orbital_that_is_emptied_in_ωB97M-V": {"percent_on": {"C 2p": 56, "La 5d": 18, "H 1s": 16, "beyond the free atoms' filled and partly filled shells": 5}, "rms_radius_Å": 1.8, "without_that_electron_it_is_a": "doublet"}}, "attachment": {"vertical_electron_affinity": {"eV": {"ωB97M-V": 0.82, "PBE0-D3(BJ)": 0.98, "r²SCAN-D4": 1.0, "B2GP-PLYP-D3(BJ)": 0.93, "CCSD(T)": 0.98}, "agreement": "They agree on its sign, and span 0.18 eV (22% of ωB97M-V's).", "of_which_eV": {"spin–orbit": 0.0}}, "adiabatic_electron_affinity": {"eV": {"ωB97M-V": 0.94, "PBE0-D3(BJ)": 1.06, "r²SCAN-D4": 1.1, "B2GP-PLYP-D3(BJ)": 1.04, "CCSD(T)": 1.11}, "agreement": "They agree on its sign, and span 0.17 eV (18% of ωB97M-V's).", "of_which_eV": {"zero-point": 0.02, "spin–orbit": 0.01}}, "anion's_vertical_detachment_energy": {"eV": {"ωB97M-V": 1.01, "PBE0-D3(BJ)": 1.16, "r²SCAN-D4": 1.16, "B2GP-PLYP-D3(BJ)": 1.11, "CCSD(T)": 1.16}, "agreement": "They agree on its sign, and span 0.15 eV (15% of ωB97M-V's).", "of_which_eV": {"spin–orbit": 0.0}}, "the_ion's_relaxation_from_the_neutral's_structure_in_ωB97M-V_eV": -0.09, "the_extra_electron's_orbital_in_the_relaxed_anion_in_ωB97M-V": {"percent_on": {"La 6s": 40, "La 5d": 39, "beyond the free atoms' filled and partly filled shells": 18}, "rms_radius_Å": 2.6, "without_that_electron_it_is_a": "singlet"}}, "breaking": {"a_threshold_is": "The least energy that an electron has to bring, for two parts at rest in their lowest forms. An ion can appear later than that, since no barrier or rate of breaking is calculated, and attachment happens only at the molecule's resonances, which aren't calculated either. A negative threshold means that the step gives out energy. To break a bond into neutrals or an ion pair, an electron usually has to excite the molecule first, which can take several eV more than the energy given. Only the breaks that are listed were calculated, and another, such as one within a ligand or the loss of H2 or HX, may need less.", "breaks": [{"parts": [{"species": "LaCl2", "name": "lanthanum dichloride", "spins": {"LaCl2": "doublet", "LaCl2⁺": "singlet", "LaCl2⁻": "singlet"}, "in_ωB97M-V_eV": {"adiabatic ionisation energy": 5.86, "adiabatic electron affinity": 1.28}}, {"species": "tBu", "name": "tert-butyl radical", "spins": {"tBu": "doublet", "tBu⁺": "singlet", "tBu⁻": "singlet"}, "in_ωB97M-V_eV": {"adiabatic ionisation energy": 6.61, "adiabatic electron affinity": -0.14}}], "thresholds": [{"bond dissociation energy at 0 K": "La(tBu)Cl2 → LaCl2 + tBu", "eV": {"ωB97M-V": 2.58, "PBE0-D3(BJ)": 2.39, "r²SCAN-D4": 2.26, "B2GP-PLYP-D3(BJ)": 2.52, "CCSD(T)": 2.59}, "agreement": "They agree on its sign, and span 0.33 eV (13% of ωB97M-V's).", "of_which_eV": {"zero-point": -0.06, "spin–orbit": 0.01}}, {"dissociative ionisation": "e⁻ + La(tBu)Cl2 → LaCl2⁺ + tBu + 2 e⁻", "eV": {"ωB97M-V": 8.44, "PBE0-D3(BJ)": 8.33, "r²SCAN-D4": 8.2, "B2GP-PLYP-D3(BJ)": 8.48, "CCSD(T)": 8.53}, "agreement": "They agree on its sign, and span 0.33 eV (4% of ωB97M-V's).", "of_which_eV": {"zero-point": -0.06, "spin–orbit": 0.01}, "dissociation_energy_of_La(tBu)Cl2⁺_into_these_in_ωB97M-V_eV": 1.5}, {"dissociative ionisation": "e⁻ + La(tBu)Cl2 → LaCl2 + tBu⁺ + 2 e⁻", "eV": {"ωB97M-V": 9.2, "PBE0-D3(BJ)": 9.14, "r²SCAN-D4": 9.04, "B2GP-PLYP-D3(BJ)": 9.23, "CCSD(T)": 9.4}, "agreement": "They agree on its sign, and span 0.36 eV (4% of ωB97M-V's).", "of_which_eV": {"zero-point": -0.06, "spin–orbit": 0.01}, "dissociation_energy_of_La(tBu)Cl2⁺_into_these_in_ωB97M-V_eV": 2.26}, {"dissociative attachment": "e⁻ + La(tBu)Cl2 → LaCl2⁻ + tBu", "eV": {"ωB97M-V": 1.3, "PBE0-D3(BJ)": 1.27, "r²SCAN-D4": 1.07, "B2GP-PLYP-D3(BJ)": 1.26, "CCSD(T)": 1.14}, "agreement": "They agree on its sign, and span 0.23 eV (18% of ωB97M-V's).", "of_which_eV": {"zero-point": -0.07, "spin–orbit": 0.0}, "dissociation_energy_of_La(tBu)Cl2⁻_into_these_in_ωB97M-V_eV": 2.24}, {"dissociative attachment": "e⁻ + La(tBu)Cl2 → LaCl2 + tBu⁻", "eV": {"ωB97M-V": 2.72, "PBE0-D3(BJ)": 2.63, "r²SCAN-D4": 2.49, "B2GP-PLYP-D3(BJ)": 2.66, "CCSD(T)": 2.61}, "agreement": "They agree on its sign, and span 0.23 eV (8% of ωB97M-V's).", "of_which_eV": {"zero-point": -0.13, "spin–orbit": 0.01}, "dissociation_energy_of_La(tBu)Cl2⁻_into_these_in_ωB97M-V_eV": 3.66}, {"ion pair": "e⁻ + La(tBu)Cl2 → LaCl2⁻ + tBu⁺ + e⁻", "eV": {"ωB97M-V": 7.92, "PBE0-D3(BJ)": 8.02, "r²SCAN-D4": 7.85, "B2GP-PLYP-D3(BJ)": 7.97, "CCSD(T)": 7.94}, "agreement": "They agree on its sign, and span 0.17 eV (2% of ωB97M-V's).", "of_which_eV": {"zero-point": -0.06, "spin–orbit": 0.0}}]}, {"parts": [{"species": "La(tBu)Cl", "name": "(tert-butyl)chlorolanthanum", "spins": {"La(tBu)Cl": "doublet", "La(tBu)Cl⁺": "singlet", "La(tBu)Cl⁻": "singlet"}, "in_ωB97M-V_eV": {"adiabatic ionisation energy": 4.99, "adiabatic electron affinity, to La(tBu)Cl⁻ (rearranged)": 0.91}, "notes": ["La(tBu)Cl has 2 further La–C contacts at a bonding distance (2.92 Å) and 2 further La–H contacts at a bonding distance (2.61 Å).", "La(tBu)Cl⁻ has 1 stretched or broken La–H bond (3.39 Å)."]}, {"species": "Cl", "name": "chlorine atom", "spins": {"Cl": "doublet", "Cl⁺": "triplet", "Cl⁻": "singlet"}, "in_ωB97M-V_eV": {"adiabatic ionisation energy": 12.99, "adiabatic electron affinity": 3.59}}], "thresholds": [{"bond dissociation energy at 0 K": "La(tBu)Cl2 → La(tBu)Cl + Cl", "eV": {"ωB97M-V": 5.47, "PBE0-D3(BJ)": 5.31, "r²SCAN-D4": 5.34, "B2GP-PLYP-D3(BJ)": 5.38, "CCSD(T)": 5.32}, "agreement": "They agree on its sign, and span 0.16 eV (3% of ωB97M-V's).", "of_which_eV": {"zero-point": -0.04, "spin–orbit": -0.03}}, {"dissociative ionisation": "e⁻ + La(tBu)Cl2 → La(tBu)Cl⁺ + Cl + 2 e⁻", "eV": {"ωB97M-V": 10.46, "PBE0-D3(BJ)": 10.37, "r²SCAN-D4": 10.42, "B2GP-PLYP-D3(BJ)": 10.46, "CCSD(T)": 10.43}, "agreement": "They agree on its sign, and span 0.09 eV (1% of ωB97M-V's).", "of_which_eV": {"zero-point": -0.03, "spin–orbit": -0.04}, "dissociation_energy_of_La(tBu)Cl2⁺_into_these_in_ωB97M-V_eV": 3.52}, {"dissociative ionisation": "e⁻ + La(tBu)Cl2 → La(tBu)Cl + Cl⁺ + 2 e⁻", "eV": {"ωB97M-V": 18.45, "PBE0-D3(BJ)": 18.28, "r²SCAN-D4": 18.37, "B2GP-PLYP-D3(BJ)": 18.27, "CCSD(T)": 18.22}, "agreement": "They agree on its sign, and span 0.23 eV (1% of ωB97M-V's).", "of_which_eV": {"zero-point": -0.04, "spin–orbit": 0.0}, "dissociation_energy_of_La(tBu)Cl2⁺_into_these_in_ωB97M-V_eV": 11.52}, {"dissociative attachment": "e⁻ + La(tBu)Cl2 → La(tBu)Cl⁻ (rearranged) + Cl", "eV": {"ωB97M-V": 4.56, "PBE0-D3(BJ)": 4.5, "r²SCAN-D4": 4.62, "B2GP-PLYP-D3(BJ)": 4.48, "CCSD(T)": 4.27}, "agreement": "They agree on its sign, and span 0.35 eV (8% of ωB97M-V's).", "of_which_eV": {"zero-point": -0.06, "spin–orbit": -0.05}, "dissociation_energy_of_La(tBu)Cl2⁻_into_these_in_ωB97M-V_eV": 5.5}, {"dissociative attachment": "e⁻ + La(tBu)Cl2 → La(tBu)Cl + Cl⁻", "eV": {"ωB97M-V": 1.88, "PBE0-D3(BJ)": 1.79, "r²SCAN-D4": 1.77, "B2GP-PLYP-D3(BJ)": 1.87, "CCSD(T)": 1.8}, "agreement": "They agree on its sign, and span 0.11 eV (6% of ωB97M-V's).", "of_which_eV": {"zero-point": -0.04, "spin–orbit": 0.01}, "dissociation_energy_of_La(tBu)Cl2⁻_into_these_in_ωB97M-V_eV": 2.82}, {"ion pair": "e⁻ + La(tBu)Cl2 → La(tBu)Cl⁺ + Cl⁻ + e⁻", "eV": {"ωB97M-V": 6.87, "PBE0-D3(BJ)": 6.85, "r²SCAN-D4": 6.85, "B2GP-PLYP-D3(BJ)": 6.95, "CCSD(T)": 6.9}, "agreement": "They agree on its sign, and span 0.10 eV (1% of ωB97M-V's).", "of_which_eV": {"zero-point": -0.03, "spin–orbit": 0.0}}]}], "notes": ["In ωB97M-V the lowest dissociative ionisation here is e⁻ + La(tBu)Cl2 → LaCl2⁺ + tBu + 2 e⁻, at 8.44 eV. It's the lowest in the other methods too.", "In ωB97M-V the lowest dissociative attachment here is e⁻ + La(tBu)Cl2 → LaCl2⁻ + tBu, at 1.30 eV. It's the lowest in the other methods too."]}, "structures": [{"species": "La(tBu)Cl2", "spin": "singlet", "in_ωB97X-D3(BJ)": {"parts": [{"part": "La", "count": 1, "Hirshfeld_charge_e": 0.8}, {"part": "tBu", "count": 1, "distances_Å": {"La–C": 2.411}, "Hirshfeld_charge_e": -0.09}, {"part": "Cl", "count": 2, "distances_Å": {"La–Cl": 2.623}, "Hirshfeld_charge_e": -0.36}], "angles_degrees": {"C–La–Cl": [110, 111], "Cl–La–Cl": [121]}, "zero_point_energy_eV": 3.299, "atoms_Å": "La 0.000 0.000 0.000; C 1.000 0.508 -2.705; C 1.807 0.713 -1.428; C 2.642 -0.528 -1.137; C 2.599 2.009 -1.400; H 0.439 1.411 -2.994; H 0.239 -0.315 -2.612; H 1.610 0.186 -3.571; H 2.014 -1.434 -0.917; H 3.299 -0.393 -0.263; H 3.263 -0.858 -1.992; H 3.110 2.144 -0.432; H 1.942 2.883 -1.551; H 3.378 2.050 -2.188; Cl -2.145 1.447 -0.436; Cl 0.897 -0.407 2.430"}}, {"species": "La(tBu)Cl2⁺", "spin": "doublet", "⟨S²⟩_in_ωB97M-V": 0.75, "starts_relaxed": {"by the learned potential": 22, "by DFT": 3}, "in_ωB97X-D3(BJ)": {"parts": [{"part": "La", "count": 1, "Hirshfeld_charge_e": 1.0, "Hirshfeld_spin": 0.13}, {"part": "tBu", "count": 1, "distances_Å": {"La–C": 2.65}, "Hirshfeld_charge_e": 0.49, "Hirshfeld_spin": 0.85}, {"part": "Cl", "count": 2, "distances_Å": {"La–Cl": 2.531}, "Hirshfeld_charge_e": -0.25, "Hirshfeld_spin": 0.0}], "angles_degrees": {"C–La–Cl": [98, 110], "Cl–La–Cl": [115]}, "zero_point_energy_eV": 3.284, "atoms_Å": "La 0.000 0.000 0.000; C -3.012 -1.617 0.890; C -2.173 -1.480 -0.339; C -1.248 -2.599 -0.729; C -2.566 -0.483 -1.399; H -2.445 -2.048 1.731; H -3.850 -2.315 0.689; H -3.469 -0.664 1.201; H -1.789 -3.325 -1.366; H -0.399 -2.282 -1.373; H -0.862 -3.149 0.142; H -2.911 0.480 -0.976; H -3.427 -0.866 -1.981; H -1.778 -0.308 -2.158; Cl 0.899 -1.177 2.053; Cl 1.464 -0.141 -2.064"}}, {"species": "La(tBu)Cl2⁻", "spin": "doublet", "⟨S²⟩_in_ωB97M-V": 0.75, "starts_relaxed": {"by the learned potential": 22, "by DFT": 2}, "in_ωB97X-D3(BJ)": {"parts": [{"part": "La", "count": 1, "Hirshfeld_charge_e": 0.21, "Hirshfeld_spin": 0.87}, {"part": "tBu", "count": 1, "distances_Å": {"La–C": 2.48}, "Hirshfeld_charge_e": -0.37, "Hirshfeld_spin": 0.1}, {"part": "Cl", "count": 2, "distances_Å": {"La–Cl": 2.687}, "Hirshfeld_charge_e": -0.42, "Hirshfeld_spin": 0.01}], "angles_degrees": {"C–La–Cl": [107], "Cl–La–Cl": [117]}, "zero_point_energy_eV": 3.277, "atoms_Å": "La 0.000 0.000 0.000; C 1.083 0.613 -2.726; C 1.860 0.805 -1.430; C 2.727 -0.418 -1.159; C 2.648 2.101 -1.404; H 0.488 1.507 -2.984; H 0.366 -0.245 -2.676; H 1.726 0.369 -3.602; H 2.124 -1.346 -0.991; H 3.354 -0.284 -0.260; H 3.398 -0.688 -2.005; H 3.160 2.242 -0.436; H 1.991 2.976 -1.554; H 3.433 2.146 -2.196; Cl -2.063 1.685 -0.351; Cl 0.977 -0.210 2.493"}}], "notes_on_the_results": {"doubts": ["In the reference determinant of CCSD(T), La(tBu)Cl⁻ is a mixture of spins (⟨S²⟩ is 0.39, against 0.00 for a pure singlet), which makes CCSD(T) less sure."]}, "run_times": ["ωB97X-D3(BJ) relaxations of a neutral species, with its vibrations, and its single points in four functionals and with spin–orbit coupling, and its ions at that structure, its Hartree–Fock orbitals and its dipole in small fields, in PySCF, 2 runs (15 to 16 atoms): 780 to 1,481 s each on 8 vCPUs (Intel Xeon).", "CCSD(T) in a quadruple-zeta basis, in PySCF, 6 runs (16 atoms): 962 to 11,409 s each on 32 vCPUs (AMD EPYC).", "search over the ions' shapes, conformers and spins, with the learned potential OrbMol-v2, 4 runs (3 to 16 atoms): 16 to 69 s each on 4 vCPUs (AMD EPYC).", "ωB97X-D3(BJ) relaxations of a cation, with its vibrations, and its single points in four functionals and with spin–orbit coupling, in PySCF, 2 runs (15 to 16 atoms): 547 to 1,449 s each on 8 vCPUs (AMD EPYC).", "ωB97X-D3(BJ) relaxations of an anion, with its vibrations, and its single points in four functionals and with spin–orbit coupling, in PySCF, 2 runs (15 to 16 atoms): 1,198 to 1,926 s each on 8 vCPUs (Intel Xeon).", "ωB97X-D3(BJ) relaxations of a neutral species, with its vibrations, and its single points in four functionals and with spin–orbit coupling, and its ions at that structure, its Hartree–Fock orbitals and its dipole in small fields, in PySCF, 3 runs (1 to 13 atoms): 20 to 369 s each on 4 vCPUs (AMD EPYC).", "CCSD(T) in a quadruple-zeta basis, in PySCF, 6 runs (3 to 13 atoms): 47 to 419 s each on 8 vCPUs (AMD EPYC).", "ωB97X-D3(BJ) relaxations of a cation, with its vibrations, and its single points in four functionals and with spin–orbit coupling, in PySCF, 3 runs (1 to 13 atoms): 14 to 149 s each on 4 vCPUs (AMD EPYC).", "ωB97X-D3(BJ) relaxations of an anion, with its vibrations, and its single points in four functionals and with spin–orbit coupling, in PySCF, 3 runs (1 to 13 atoms): 13 to 654 s each on 4 vCPUs (AMD EPYC).", "search over shapes, conformers and spins, with the learned potential OrbMol-v2 (15 atoms): 27 s on 4 vCPUs (AMD EPYC).", "CCSD(T) in a quadruple-zeta basis, in PySCF, 6 runs (15 atoms): 455 to 10,787 s each on 16 vCPUs (AMD EPYC, Intel Xeon).", "CCSD(T) in a quadruple-zeta basis, in PySCF, 3 runs (1 atoms): 6 to 10 s each on 4 vCPUs (AMD EPYC)."]}